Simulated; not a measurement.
{"title": "SiF₂ leaving (*Si)₂(*SiF)SiF, with its neighbour's F, on Si(100)-(2×1), with one F on each dimer atom (strained by +2%)", "sort": "elimination of a divalent product", "process": "chemical etching, by neutral molecules or atoms in a vacuum, with no ions, light or solvent", "equation": "(*Si)₂(*SiF)SiF → the surface without it + SiF₂(g)", "notation": "A star marks an atom that is bound to the rest of the solid, a dot a dangling bond, and (g) one molecule or atom in the gas.", "surface": "Si(100)-(2×1), with one F on each dimer atom. The slab was stretched by 2% along both directions of its plane, and its held atoms kept their heights.", "series": [{"series": "A surface atom takes its neighbour's end group and leaves with two (the surface: Si(100)-(2×1), with one F on each dimer atom; the site: 1; the atom's end groups: F; the atom's bonds to the solid: 3; the group that moves: F)", "what_changes": "the strain, in %", "here": "2"}, {"series": "A surface atom takes its neighbour's end group and leaves with two (the surface: Si(100)-(2×1), with one X on each dimer atom; the site: 1; the atom's end groups: X; the atom's bonds to the solid: 3; the strain, in %: 2; the group that moves: X)", "what_changes": "the halogen X", "here": "F"}], "method": {"slab": "The slab was cut from the bulk crystal, with 7 atomic layers and an H-capped back. The lowest 2 layers and their H are held. For this record DFT relaxed all but the 32 held atoms of the slab's 80 (Si₅₆H₁₆F₈), in a periodic cell of 11.09 by 11.09 Å at 90° (1.23 nm²) that is 25 Å high. The cell's sides and the held atoms' places were set beforehand, with our DFT code, another plane-wave PAW code.", "dft": "Plane-wave PAW DFT in VASP 6.6.1, with a cutoff of 500 eV, a 2×2 mesh of k-points shifted from Γ by 0.5 and 0.5 of a step, Gaussian smearing of 0.01 eV and a dipole correction. Each gas is one molecule in a box, at the same cutoff. The PAW datasets are VASP's F_GW_new, H_GW and Si, whose projectors are applied in real space on slabs. Structures were converged on r²SCAN+rVV10's own forces, to 0.03 eV/Å unless a doubt says otherwise, by our optimiser, in which a learned potential only chooses the next point. Each energy is then a single point from a fresh start, with its total moment held at a whole number. Where a closed shell on a slab had orbitals that polarise easily, or a narrow gap, a start with opposed moments was tried too, and a triplet if that won, if the gap was narrow or, in r²SCAN+rVV10, if one atom had filled and empty levels close together. A molecule with a small gap was tried at other total moments. Other methods began from r²SCAN+rVV10's moments, and on a slab kept an open shell's total. The lowest state is given, and that search can miss a lower one. The values in HSE06-D3(BJ), rev-vdW-DF2 and RPBE are such single points on r²SCAN+rVV10's structures, and not those methods' own minima or saddles. RPBE has no dispersion term, so can put a state that dispersion binds, as it does a large adsorbed molecule, far too high. Short launches in RPBE start each run, seed its spins, and print the charges of r²SCAN+rVV10's orbitals, which they then hold still. Their energies and forces, of which VASP can warn, aren't used. HSE06's exact exchange is on VASP's coarser grid (PRECFOCK = Fast), which by an estimate puts about 1% of such cases off by 0.02 to 0.05 eV, or over 10% of a small value.", "search": "Paths were searched with the potential PET-MAD (PET-MAD-S 1.6, learned from r²SCAN without spin), with D3(BJ) added. From 3 choices of reacting atoms it relaxed 98 poses with the bonds half made, tried to climb from 7 of them to saddles, and drove the bonds from 10 other starts, and found 11 paths, repeats included. The choices were of these sorts: directly; with the two other neighbours drawn together; with the giver drawn towards the vacancy. 3 of the lowest paths were then tried in DFT. The record gives the lowest, preferring those without side reactions. Each saddle has a negative curvature in DFT, and was followed down on both sides. A lower path, or another reaction altogether, may exist. Beside those counts, a second search from 25 new starts, with another learned potential, offered DFT no further path. The lowest product was also sought by a second search, from new starts.", "zero_point_terms": "They are harmonic, from the vibrations of 14 atoms at and around the reacting bonds, with all the others held. DFT's are from central differences of 0.03 Å, which soften the turning of an X–H, so that a free H₂'s or HF's reads up to about 200i cm⁻¹. "}, "known_errors": ["Against seven measured activation energies of eliminations from silanes, halodisilanes and germanes in the gas, r²SCAN+rVV10 with zero-point terms was off by 0.18 eV on average (8%), and missed our mark on the changes between like reactions (0.28 eV off, or about 100% of their mean size). On those molecules ωB97M-V (7%) and CCSD(T) (5%) met our marks. Taking SiF₂, SiCl₂, GeCl₂ or GeBr₂ out of a whole dimer on a perfect (100) terrace needed about twice the energy that their measured desorption temperatures imply (2.1 eV or 93% more, for an assumed prefactor of 10¹⁴ per second), which missed our mark, so a real face probably loses them by another route. These checks, and any counts of repeated searches, are from calculations in our DFT code, another code. The quickest 26 of 28 steps that were searched afresh in both codes had the same sort of outcome, though in one a search found only a part of the path. Their r²SCAN+rVV10 barriers and other energies differed by a mean 0.018 eV (under 2%), and by at most 0.05 eV but for two reaction energies (0.13 and 0.28 eV), whose searches probably found different products. The other 2 weren't compared.", "In a random 44 steps with a whole barrier, a harder search from another seed moved that by a mean 0.04 eV (3%), and lowered no highest saddle by over 0.05 eV, but in two it found only a barrier 0.3 or 0.5 eV (5 or 48%) higher. Of eight with a partial or stray path, it lowered one by 1.05 eV (75% of those barriers' mean). Of 11 with no barrier, it gave a saddle in one. ", "Energies are electronic ones, extrapolated to no smearing, with no zero-point, thermal or entropy terms and no spin–orbit coupling. They hold for this slab and coverage, and the slab's size wasn't varied for this case."], "doubts": ["This takes an atom from a perfect terrace, and leaves its neighbour stranded beside the vacancy. On a real face that neighbour can move away, and atoms at steps and defects can leave first, which weren't calculated."], "reacting_bonds": {"mechanism_searched": "The reacting Si atom takes F from a neighbour to which it's bonded, and parts from all three of its neighbours.", "site_and_mechanism": "with the two other neighbours drawn together", "bonds_to_form": ["Si49–F76"], "bonds_to_break": ["Si52–F76", "Si49–Si41", "Si49–Si48", "Si49–Si52"], "pairs_that_the_search_drew_together": ["Si41–Si48"]}, "outcome": "Two saddles were found on the path. The step's largest rise is from the surface before the step to the products apart.", "values": [{"quantity": "barrier", "definition": "The energy of saddle 2 less that of the surface before the step. It's the path's largest rise from a minimum to a later saddle.", "eV": {"r²SCAN+rVV10": 4.78, "HSE06-D3(BJ)": 4.78, "rev-vdW-DF2": 4.27, "RPBE": 4.38}, "agreement": "The slab's 3 methods with dispersion span 0.51 eV, or 11% of r²SCAN+rVV10's value.", "zero_point_term_to_add_eV": {"r²SCAN+rVV10": -0.11}}, {"quantity": "reverse barrier", "definition": "The energy of saddle 1 less that of intermediate 1. It's the largest such rise on the way back from the path's end.", "eV": {"r²SCAN+rVV10": 0.5, "HSE06-D3(BJ)": 0.55, "rev-vdW-DF2": 0.45, "RPBE": 0.34}, "agreement": "The slab's 3 methods with dispersion span 0.10 eV, or 20% of r²SCAN+rVV10's value.", "zero_point_term_to_add_eV": {"r²SCAN+rVV10": -0.01}}, {"quantity": "largest rise", "definition": "Each method's own largest rise from one state to a later one, between the reactants and the products, among the states that it calculated. In r²SCAN+rVV10 it's from the surface before the step to the products apart.", "eV": {"r²SCAN+rVV10": 5.2, "HSE06-D3(BJ)": 5.23, "rev-vdW-DF2": 4.62, "RPBE": 4.38}, "agreement": "The slab's 3 methods with dispersion span 0.61 eV, or 12% of r²SCAN+rVV10's value.", "zero_point_term_to_add_eV": {"r²SCAN+rVV10": -0.13}}, {"quantity": "reaction energy", "definition": "The energy of the products apart less that of the surface before the step. It's negative where the step releases energy. The surface after is the lowest of 3 relaxed forms.", "eV": {"r²SCAN+rVV10": 5.2, "HSE06-D3(BJ)": 5.23, "rev-vdW-DF2": 4.62, "RPBE": 4.2}, "agreement": "The slab's 3 methods with dispersion agree on the sign, and span 0.61 eV, or 12% of r²SCAN+rVV10's value. RPBE, without dispersion, has the same sign as r²SCAN+rVV10.", "zero_point_term_to_add_eV": {"r²SCAN+rVV10": -0.13}}, {"quantity": "reaction energy before anything leaves", "definition": "The energy of the path's end less that of the surface before the step.", "eV": {"r²SCAN+rVV10": 4.77, "HSE06-D3(BJ)": 4.8, "rev-vdW-DF2": 4.24, "RPBE": 4.31}, "agreement": "The slab's 3 methods with dispersion agree on the sign, and span 0.56 eV, or 12% of r²SCAN+rVV10's value. RPBE, without dispersion, has the same sign as r²SCAN+rVV10.", "zero_point_term_to_add_eV": {"r²SCAN+rVV10": -0.11}}, {"quantity": "desorption energy of what leaves", "definition": "The energy of the products apart less that of the path's end. It includes the surface's relaxation afterwards, and no barrier to it was searched for.", "eV": {"r²SCAN+rVV10": 0.44, "HSE06-D3(BJ)": 0.43, "rev-vdW-DF2": 0.37, "RPBE": -0.11}, "agreement": "The slab's 3 methods with dispersion agree on the sign, and span 0.07 eV, or 16% of r²SCAN+rVV10's value. RPBE, without dispersion, has the opposite sign to r²SCAN+rVV10.", "zero_point_term_to_add_eV": {"r²SCAN+rVV10": -0.02}}], "rate_constants": {"about": "log₁₀ of rates in s⁻¹ over one saddle at one site, by harmonic transition-state theory. Each takes its method's energies, and r²SCAN+rVV10's quantum vibrations of the atoms that the zero-point terms cover, with those under 50 cm⁻¹ raised to that. The spread is that of the methods with dispersion. It isn't the whole error, since tunnelling, other paths, anharmonic motion and the other atoms' entropy are left out. None is given where a barrier is too low for the theory, or from a molecule that the method binds by under 3kT. They haven't been checked against measurements, and aren't rates of growth or etching.", "tables": [{"of": "From the surface before the step over saddle 2. The products lie above this saddle, so the whole step can be far slower.", "rates": [{"celsius": 25, "log10_per_second": {"r²SCAN+rVV10": -64.4, "HSE06-D3(BJ)": -64.4, "rev-vdW-DF2": -55.7, "RPBE": -57.6}, "spread_in_decades": 8.7}, {"celsius": 250, "log10_per_second": {"r²SCAN+rVV10": -29.9, "HSE06-D3(BJ)": -29.9, "rev-vdW-DF2": -24.9, "RPBE": -26.0}, "spread_in_decades": 5.0}, {"celsius": 600, "log10_per_second": {"r²SCAN+rVV10": -11.5, "HSE06-D3(BJ)": -11.5, "rev-vdW-DF2": -8.5, "RPBE": -9.2}, "spread_in_decades": 3.0}]}, {"of": "Backwards from intermediate 1 over saddle 1.", "rates": [{"celsius": 25, "log10_per_second": {"r²SCAN+rVV10": 4.0, "HSE06-D3(BJ)": 3.1, "rev-vdW-DF2": 4.9, "RPBE": 6.8}, "spread_in_decades": 1.8}, {"celsius": 250, "log10_per_second": {"r²SCAN+rVV10": 7.6, "HSE06-D3(BJ)": 7.1, "rev-vdW-DF2": 8.1, "RPBE": 9.2}, "spread_in_decades": 1.0}, {"celsius": 600, "log10_per_second": {"r²SCAN+rVV10": 9.5, "HSE06-D3(BJ)": 9.2, "rev-vdW-DF2": 9.8, "RPBE": 10.4}, "spread_in_decades": 0.6}]}]}, "notes": ["A separate search over sites and conformers found no product of this equation alone that lies more than 0.05 eV below this path's."], "states": {"about": "All of these are r²SCAN+rVV10's, unless a key names another method. An atom's number is its place in the cell, and a bonded neighbour is any atom within about 1.3 times the sum of the covalent radii, which at a saddle can be a mere contact. Energies count from the surface before the step, with any arriving gas far away. An imaginary wavenumber is from DFT's curvature along a direction that the optimiser's model gave, so its size is roughly a lower limit. An atom's moment is that within its Voronoi cell. A slab's gap and edges are those of the whole thin slab at its k-points, surface states and underside included, so they aren't the material's own. Those points omit Γ, so they can overstate even the slab's gap, and serve only to compare states. Where a molecule has no bound empty level, its LUMO is a state of its box. The dipole is the whole cell's, and is positive where its positive end is on top. Bader's charges are left out where their basins were doubtful, and on a slab with covalent bonds between like atoms, where their signs can mislead. Hirshfeld's are on another scale, and are usually several times smaller. ", "in_order": [{"state": "the surface before the step", "is": "a minimum", "energy_eV": 0.0, "lengths_Å": {"Si49–F76": 3.32, "Si52–F76": 1.6, "Si49–Si41": 2.37, "Si49–Si48": 2.37, "Si49–Si52": 2.43, "Si41–Si48": 3.92}, "bonded_neighbours_Å": {"Si41": "Si37 2.37, Si50 2.37, Si49 2.37, Si34 2.39", "Si48": "Si36 2.37, Si49 2.37, Si56 2.37, Si33 2.39", "Si49": "F73 1.60, Si48 2.37, Si41 2.37, Si52 2.43", "Si52": "F76 1.60, Si44 2.37, Si43 2.37, Si49 2.43", "F76": "Si52 1.60"}, "hirshfeld_charges_e": {"Si41": -0.01, "Si48": -0.01, "Si49": 0.19, "Si52": 0.19, "F76": -0.18}, "gap_eV": {"r²SCAN+rVV10": 1.39, "HSE06-D3(BJ)": 1.84}, "band_edges_from_the_vacuum_eV": {"r²SCAN+rVV10": {"highest_filled": -6.9, "lowest_empty": -5.51}, "HSE06-D3(BJ)": {"highest_filled": -7.25, "lowest_empty": -5.41}}, "dipole_e_Å": -1.02}, {"state": "the path's start", "is": "a minimum", "energy_eV": 0.0, "lengths_Å": {"Si49–F76": 3.32, "Si52–F76": 1.6, "Si49–Si41": 2.37, "Si49–Si48": 2.37, "Si49–Si52": 2.43, "Si41–Si48": 3.92}}, {"state": "saddle 1", "is": "a saddle", "energy_eV": 1.93, "lengths_Å": {"Si49–F76": 1.77, "Si52–F76": 2.1, "Si49–Si41": 2.37, "Si49–Si48": 2.37, "Si49–Si52": 2.43, "Si41–Si48": 3.96}, "angles_deg": {"Si52–F76–Si49": 77, "Si41–Si49–F76": 119, "Si48–Si49–F76": 119, "Si52–Si49–F76": 57}, "bonded_neighbours_Å": {"Si41": "Si50 2.37, Si37 2.37, Si49 2.37, Si34 2.39", "Si48": "Si56 2.37, Si36 2.37, Si49 2.37, Si33 2.39", "Si49": "F73 1.61, F76 1.77, Si41 2.37, Si48 2.37, Si52 2.43", "Si52": "F76 2.10, Si44 2.34, Si43 2.34, Si49 2.43", "F76": "Si49 1.77, Si52 2.10"}, "hirshfeld_charges_e": {"Si41": -0.01, "Si48": -0.01, "Si49": 0.23, "Si52": 0.13, "F76": -0.14}, "gap_eV": {"r²SCAN+rVV10": 1.12, "HSE06-D3(BJ)": 1.54}, "dipole_e_Å": -0.94}, {"state": "intermediate 1", "is": "a minimum", "energy_eV": 1.43, "lengths_Å": {"Si49–F76": 1.59, "Si52–F76": 3.17, "Si49–Si41": 2.36, "Si49–Si48": 2.36, "Si49–Si52": 3.08, "Si41–Si48": 3.94}, "bonded_neighbours_Å": {"Si41": "Si49 2.36, Si50 2.37, Si37 2.37, Si34 2.39", "Si48": "Si49 2.36, Si56 2.37, Si36 2.37, Si33 2.39", "Si49": "F76 1.59, F73 1.63, Si41 2.36, Si48 2.36", "Si52": "Si44 2.34, Si43 2.34", "F76": "Si49 1.59"}, "hirshfeld_charges_e": {"Si41": -0.01, "Si48": -0.01, "Si49": 0.29, "Si52": 0.11, "F76": -0.19}, "gap_eV": {"r²SCAN+rVV10": 1.06, "HSE06-D3(BJ)": 1.53}, "dipole_e_Å": -0.94}, {"state": "saddle 2", "is": "a saddle", "energy_eV": 4.78, "lengths_Å": {"Si49–F76": 1.59, "Si52–F76": 5.9, "Si49–Si41": 3.5, "Si49–Si48": 4.92, "Si49–Si52": 4.65, "Si41–Si48": 3.95}, "angles_deg": {"Si52–F76–Si49": 34, "Si41–Si49–F76": 146, "Si48–Si49–F76": 160, "Si52–Si49–F76": 135}, "bonded_neighbours_Å": {"Si41": "Si37 2.35, Si50 2.35, Si34 2.37", "Si48": "Si36 2.35, Si56 2.36, Si33 2.38", "Si49": "F76 1.59, F73 1.62", "Si52": "Si43 2.37, Si44 2.38", "F76": "Si49 1.59"}, "hirshfeld_charges_e": {"Si41": 0.0, "Si48": 0.01, "Si49": 0.38, "Si52": 0.09, "F76": -0.19}, "moments_muB": {"cell": 0.0, "Si48": -0.52, "Si41": 0.49}, "gap_eV": {"r²SCAN+rVV10": 0.66, "HSE06-D3(BJ)": 0.99}, "dipole_e_Å": -0.84}, {"state": "the path's end", "is": "a minimum", "energy_eV": 4.77, "lengths_Å": {"Si49–F76": 1.6, "Si52–F76": 6.42, "Si49–Si41": 4.1, "Si49–Si48": 5.74, "Si49–Si52": 5.41, "Si41–Si48": 3.94}, "bonded_neighbours_Å": {"Si41": "Si37 2.34, Si50 2.35, Si34 2.38", "Si48": "Si36 2.35, Si56 2.36, Si33 2.37", "Si49": "F76 1.60, F73 1.63", "Si52": "Si44 2.37, Si43 2.38", "F76": "Si49 1.60"}, "hirshfeld_charges_e": {"Si41": 0.01, "Si48": 0.01, "Si49": 0.38, "Si52": 0.09, "F76": -0.2}, "moments_muB": {"cell": 0.0, "Si48": -0.53, "Si41": 0.49}, "gap_eV": {"r²SCAN+rVV10": 0.68, "HSE06-D3(BJ)": 1.02}, "dipole_e_Å": -0.77}, {"state": "the surface after the step", "is": "a minimum", "lengths_Å": {"Si41–Si48": 3.95}, "bonded_neighbours_Å": {"Si41": "Si37 2.35, Si50 2.36, Si34 2.38", "Si48": "Si36 2.35, Si56 2.36, Si33 2.37", "Si52": "Si44 2.37, Si43 2.38"}, "hirshfeld_charges_e": {"Si41": 0.01, "Si48": 0.01, "Si52": 0.09}, "moments_muB": {"cell": 0.0, "Si48": 0.52, "Si41": -0.51}, "gap_eV": {"r²SCAN+rVV10": 0.69, "HSE06-D3(BJ)": 1.02}, "band_edges_from_the_vacuum_eV": {"r²SCAN+rVV10": {"highest_filled": -6.14, "lowest_empty": -5.45}, "HSE06-D3(BJ)": {"highest_filled": -6.39, "lowest_empty": -5.36}}, "dipole_e_Å": -0.84}, {"state": "the leaving gas", "is": "a molecule of SiF₂", "lengths_Å": {"Si49–F76": 1.6}, "bonded_neighbours_Å": {"Si49": "F73 1.60, F76 1.60", "F76": "Si49 1.60"}, "hirshfeld_charges_e": {"Si49": 0.41, "F76": -0.21}, "homo_lumo_gap_eV": {"r²SCAN+rVV10": 4.47, "HSE06-D3(BJ)": 5.39}}]}, "structures": {"about": "Positions in Å of the reacting groups and the atoms that hold them, with the vacuum along +z. The minima and saddles are r²SCAN+rVV10's. The slab is periodic in its plane, so two bonded atoms may be printed a cell apart.", "the path's start": "Si33 0.00 5.54 12.40; Si34 2.77 8.32 12.40; Si36 2.77 2.77 12.17; Si37 5.55 5.55 12.18; Si41 4.22 6.87 13.64; Si43 4.09 1.45 13.64; Si44 6.87 4.22 13.64; Si48 1.45 4.09 13.64; Si49 3.30 5.02 14.80; Si50 6.07 7.79 14.81; Si52 5.02 3.30 14.81; Si56 0.53 2.25 14.81; F73 2.93 5.38 16.32; F76 5.38 2.93 16.33", "saddle 1": "Si33 -0.01 5.53 12.41; Si34 2.79 8.33 12.41; Si36 2.76 2.76 12.19; Si37 5.55 5.56 12.19; Si41 4.23 6.88 13.65; Si43 4.07 1.38 13.65; Si44 6.94 4.24 13.64; Si48 1.43 4.09 13.65; Si49 3.14 5.18 14.89; Si50 6.07 7.82 14.81; Si52 4.80 3.52 14.26; Si56 0.50 2.25 14.81; F73 2.34 5.98 16.03; F76 4.06 4.26 16.09", "saddle 2": "Si33 -0.01 5.56 12.39; Si34 2.75 8.34 12.40; Si36 2.79 2.81 12.21; Si37 5.50 5.52 12.20; Si41 4.22 6.90 13.60; Si43 4.16 1.47 13.67; Si44 6.84 4.15 13.67; Si48 1.42 4.11 13.61; Si49 3.21 7.28 16.92; Si50 6.06 7.78 14.77; Si52 4.80 3.50 14.72; Si56 0.53 2.28 14.80; F73 2.79 8.56 16.02; F76 3.50 7.99 18.32", "the path's end": "Si33 -0.02 5.57 12.39; Si34 2.76 8.33 12.41; Si36 2.79 2.82 12.21; Si37 5.51 5.52 12.20; Si41 4.21 6.88 13.60; Si43 4.16 1.49 13.68; Si44 6.86 4.16 13.66; Si48 1.40 4.11 13.60; Si49 3.29 7.93 17.45; Si50 6.05 7.76 14.78; Si52 4.84 3.52 14.74; Si56 0.52 2.28 14.80; F73 2.87 8.50 15.98; F76 3.71 9.29 18.17"}, "run_times": ["r²SCAN+rVV10 relaxation in VASP, with the learned potential PET-MAD choosing the steps (80 atoms): 640 s on 16 vCPUs (AMD EPYC).", "r²SCAN+rVV10 single point in VASP, after a rough start in RPBE, 15 runs (77 to 80 atoms): 261 to 3,398 s each on 32 vCPUs (AMD EPYC, Intel Xeon).", "search for the step's paths with the learned potential PET-MAD and D3(BJ) (80 atoms): 1,999 s on 16 vCPUs (AMD EPYC).", "starts for a second search with the learned potential PET-MAD and D3(BJ) (80 atoms): 344 s on 8 vCPUs (AMD EPYC).", "searches for saddles and their ends with a learned potential, and not DFT (80 atoms): 107 s on one shared H100.", "r²SCAN+rVV10 relaxation in VASP, with the learned potential PET-MAD choosing the steps, 8 runs (77 to 80 atoms): 381 to 1,868 s each on 32 vCPUs (AMD EPYC, Intel Xeon).", "r²SCAN+rVV10 search for saddles and their ends in VASP, with the learned potential PET-MAD choosing the steps (80 atoms): 63,367 s on 32 vCPUs (Intel Xeon).", "search for the lowest product with the learned potential PET-MAD and D3(BJ) (80 atoms): 105 s on 16 vCPUs (Intel Xeon).", "first guesses at the step's saddles with the learned potential PET-MAD and D3(BJ) (80 atoms): 212 s on 16 vCPUs (AMD EPYC).", "relaxations with a learned potential, and not DFT (77 atoms): 6 s on one shared H100.", "checks of the proposed structures with the learned potential PET-MAD and D3(BJ) (80 atoms): 17 s on 8 vCPUs (Intel Xeon).", "r²SCAN+rVV10 relaxation of a molecule in VASP, with the learned potential PET-MAD choosing the steps (3 atoms): 142 s on 8 vCPUs (AMD EPYC).", "r²SCAN+rVV10 single point of a molecule in VASP, after a rough start in RPBE (3 atoms): 122 s on 8 vCPUs (AMD EPYC).", "rev-vdW-DF2 single point of a molecule in VASP, after a rough start in RPBE (3 atoms): 38 s on 8 vCPUs (AMD EPYC).", "RPBE single point of a molecule in VASP, after a rough start in RPBE (3 atoms): 21 s on 8 vCPUs (AMD EPYC).", "HSE06-D3(BJ) single point of a molecule in VASP, after a rough start in RPBE (3 atoms): 31 s on 8 vCPUs (AMD EPYC).", "rev-vdW-DF2 single point in VASP, after a rough start in RPBE, 3 runs (80 atoms): 210 to 311 s each on 16 vCPUs (AMD EPYC).", "RPBE single point in VASP, after a rough start in RPBE, 3 runs (80 atoms): 143 to 228 s each on 16 vCPUs (AMD EPYC).", "HSE06-D3(BJ) single point in VASP, after a rough start in RPBE, 6 runs (77 to 80 atoms): 561 to 2,208 s each on 32 vCPUs (AMD EPYC).", "rev-vdW-DF2 single point in VASP, after a rough start in RPBE, 3 runs (77 to 80 atoms): 293 to 505 s each on 32 vCPUs (AMD EPYC).", "RPBE single point in VASP, after a rough start in RPBE, 3 runs (77 to 80 atoms): 223 to 361 s each on 32 vCPUs (AMD EPYC, Intel Xeon).", "r²SCAN+rVV10 force constants by finite differences in VASP, 6 runs (77 to 80 atoms): 5,947 to 16,108 s each on 32 vCPUs (AMD EPYC, Intel Xeon).", "r²SCAN+rVV10 force constants by finite differences in VASP (3 atoms): 478 s on 8 vCPUs (AMD EPYC)."]}